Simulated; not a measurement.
{"formula": "Ca10Bi4O3", "space_group": "I4/mmm", "property": "Bader charges", "method": {"name": "r²SCAN+rVV10, with Bader's analysis of the density", "program": "our DFT code", "known_error": "In our tests on over 100 crystals, our DFT code's and VASP's mean charges of an element differed by 0.01 e in the median, and by about 0.3 e at most, in perchlorates, where our DFT code's match a calculation with all the electrons."}, "notes": ["Sites are numbered by element in the order of the structure's list, and are given only where an element's atoms differ by 0.05 e or more.", "A Bader charge is not an oxidation state: in a salt it's usually smaller, and in an alloy it also counts how the atoms share the space.", "Our own script averages the atoms' charges, and gives any maximum of the density on a bond between two like atoms of a non-metal or metalloid to those atoms.", "Electrons between the atoms, as in an electride, count as an atom's unless the density has a maximum there.", "The values leave out spin–orbit coupling."], "structure": {"cell": {"a": 4.752, "c": 36.283}, "sites": [["Ca", "4c", 0, 0.5, 0], ["Ca", "4e", 0, 0, 0.0677], ["Ca", "4e", 0, 0, 0.2126], ["Ca", "8g", 0, 0.5, 0.1358], ["Bi", "4e", 0, 0, 0.3012], ["Bi", "4e", 0, 0, 0.4329], ["O", "2a", 0, 0, 0], ["O", "4e", 0, 0, 0.1318]], "relaxed_in": "r²SCAN+rVV10", "starting_structure": "a calculated one from the Alexandria database"}, "values": {"mean_charges_e": {"Ca": 1.34, "Bi": -2.19, "O": -1.56}, "charges_of_unlike_sites_e": {"Ca1": 1.3, "Ca2": 1.32, "Ca3": 1.4, "Ca4": 1.35, "Bi1": -2.12, "Bi2": -2.26}, "mean_basin_volumes_Å3": {"Ca": 14.7, "Bi": 53.3, "O": 16.5}}, "ground_state": {"method": "r²SCAN+rVV10", "program": "our DFT code", "energy_above_hull_meV_per_atom": 82, "magnetic_order": "none"}, "run_times": {"this_property": ["Our DFT code, r²SCAN+rVV10 single point with Bader charges (17 atoms, 256 k-points): 19 s on 16 vCPUs (AMD EPYC)."]}}